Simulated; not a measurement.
{"series": "Wet etching by HCl, with 3 further water molecules: InCl₂(H₂O) bound to an element of group V", "what_changes": "the group that leaves", "about": "These values are gathered from the members' own records, and the series may have further members that aren't given here. A pair of members is compared in the methods that have both. The methods disagree on it if two put it in opposite orders, each by more than any stated margin, and it's otherwise too close to tell if one is within that margin. Signs are counted likewise. A percentage is null where the mean size is within the margin. Agreement between methods doesn't show that they're right.", "quantities": [{"quantity": "the free-energy barrier at 25 °C, in kJ/mol, as the largest rise from the separate reactants, their complex or an intermediate", "methods_and_checks": ["Each cluster is a free molecule, whose name gives the bond that breaks after a dash, or as atoms 1 and 2 of its SMILES, and one step's rate isn't a film's etch rate. The functionals' values are def2-TZVPD single points by PySCF 2.15.1, in SMD water unless another continuum is named, on B3LYP-D4's structures, which a learned potential proposed, and with B3LYP-D4's vibrations. Any CCSD(T) is Psi4 1.11's DLPNO, with MP2's correction to the basis limit and ωB97M-V's solvation. The separate reactants are the cluster alone, and the etchant with its waters, each at 1 mol/L but for water, which is pure. Every method's barrier is along the path whose top is the lowest found by ωB97M-V, though it may start from a minimum beside that path, and every method's highest free energy is on that same path, which needn't be the lowest by the other methods. These calculations missed their check against measurements. ωB97M-V's barriers are 13 kJ/mol (17%) off on average for molecules in water, and order 49 of 53 clearly different pairs rightly, but its differences are about as far off as the measured ones are large. Against films' etch rates it's 27 kJ/mol (30%) off for Si, Ge and their compounds, and 44 (54%) too low for metals' oxides. It orders only 24 of 35 clear pairs of films rightly, and wrongly makes nitride faster than silica in dilute HF, and Ge slower than Si in H₂O₂.", "A metal starts with at most four neighbours here, fewer than it has in many solids, and so may react far more easily than its film. Its levels include its uptake of water, which is taken to be fast, so they aren't like for like with a nonmetal's. It can take up only the case's own few waters, which it shares with any second metal, so it may still have too few.", "The etchant's parts start together, and the cost of bringing them together from a dilute bath is left out."], "members": [{"member": "InCl₂(H₂O)–NH₂", "note": "Binding first. Its zero leaves out the coming together of Cl⁻ and H₃O⁺ from a dilute bath, whose free energy is +22 kJ/mol by ωB97M-V at 1 mol/L, from three waters round each. The cluster's form has NH₃(In) and OH(In) in place of the named form's NH₂(In) and OH₂(In), since none was found that is clearly lower by ωB97M-V.", "ωB97M-V": 49.4, "PBE0-D3(BJ)": 47.7, "r²SCAN-D4": 48.7, "LC-ωPBE-D3(BJ)": 50.8, "ωB97M-V in C-PCM": 52.0}, {"member": "InCl₂(H₂O)–PH₂", "note": "Binding first. Its zero leaves out the coming together of Cl⁻ and H₃O⁺ from a dilute bath, whose free energy is +22 kJ/mol by ωB97M-V at 1 mol/L, from three waters round each.", "ωB97M-V": 49.0, "PBE0-D3(BJ)": 41.5, "r²SCAN-D4": 40.5, "LC-ωPBE-D3(BJ)": 35.1, "ωB97M-V in C-PCM": 45.3}, {"member": "InCl₂(H₂O)–AsH₂", "note": "Binding first. Its zero leaves out the coming together of Cl⁻ and H₃O⁺ from a dilute bath, whose free energy is +22 kJ/mol by ωB97M-V at 1 mol/L, from three waters round each. Its record lists a doubt.", "ωB97M-V": 51.0, "PBE0-D3(BJ)": 46.5, "r²SCAN-D4": 45.9, "LC-ωPBE-D3(BJ)": 37.4, "ωB97M-V in C-PCM": 56.5}, {"member": "InCl₂(H₂O)–SbH₂", "note": "Binding first. Its zero leaves out the coming together of Cl⁻ and H₃O⁺ from a dilute bath, whose free energy is +22 kJ/mol by ωB97M-V at 1 mol/L, from three waters round each.", "ωB97M-V": 79.6, "PBE0-D3(BJ)": 78.3, "r²SCAN-D4": 78.2, "LC-ωPBE-D3(BJ)": 63.5, "ωB97M-V in C-PCM": 94.5}], "agreement": {"margin": 4.0, "all methods": {"on_each_member's_sign": {"agree": 4, "disagree": 0}, "on_each_pair's_order": {"agree": 3, "disagree": 1, "too_close_to_tell": 2}}, "PBE0-D3(BJ) against ωB97M-V": {"on_each_member's_sign": {"agree": 4, "disagree": 0}, "on_each_pair's_order": {"agree": 3, "disagree": 0, "too_close_to_tell": 3}, "mean_difference": -3.75, "mean_absolute_difference_as_percent_of_the_mean_size": 6.6, "mean_absolute_difference_in_changes_between_members_as_percent_of_their_mean_size": 22.9}, "r²SCAN-D4 against ωB97M-V": {"on_each_member's_sign": {"agree": 4, "disagree": 0}, "on_each_pair's_order": {"agree": 3, "disagree": 0, "too_close_to_tell": 3}, "mean_difference": -3.92, "mean_absolute_difference_as_percent_of_the_mean_size": 6.9, "mean_absolute_difference_in_changes_between_members_as_percent_of_their_mean_size": 29.0}, "LC-ωPBE-D3(BJ) against ωB97M-V": {"on_each_member's_sign": {"agree": 4, "disagree": 0}, "on_each_pair's_order": {"agree": 3, "disagree": 0, "too_close_to_tell": 3}, "mean_difference": -10.5, "mean_absolute_difference_as_percent_of_the_mean_size": 19.7, "mean_absolute_difference_in_changes_between_members_as_percent_of_their_mean_size": 56.5}, "ωB97M-V in C-PCM against ωB97M-V": {"on_each_member's_sign": {"agree": 4, "disagree": 0}, "on_each_pair's_order": {"agree": 3, "disagree": 0, "too_close_to_tell": 3}, "mean_difference": 4.83, "mean_absolute_difference_as_percent_of_the_mean_size": 11.7, "mean_absolute_difference_in_changes_between_members_as_percent_of_their_mean_size": 62.8}}}, {"quantity": "the path's highest free energy above the separate reactants at 25 °C, in kJ/mol", "methods_and_checks": ["Each cluster is a free molecule, whose name gives the bond that breaks after a dash, or as atoms 1 and 2 of its SMILES, and one step's rate isn't a film's etch rate. The functionals' values are def2-TZVPD single points by PySCF 2.15.1, in SMD water unless another continuum is named, on B3LYP-D4's structures, which a learned potential proposed, and with B3LYP-D4's vibrations. Any CCSD(T) is Psi4 1.11's DLPNO, with MP2's correction to the basis limit and ωB97M-V's solvation. The separate reactants are the cluster alone, and the etchant with its waters, each at 1 mol/L but for water, which is pure. Every method's barrier is along the path whose top is the lowest found by ωB97M-V, though it may start from a minimum beside that path, and every method's highest free energy is on that same path, which needn't be the lowest by the other methods. These calculations missed their check against measurements. ωB97M-V's barriers are 13 kJ/mol (17%) off on average for molecules in water, and order 49 of 53 clearly different pairs rightly, but its differences are about as far off as the measured ones are large. Against films' etch rates it's 27 kJ/mol (30%) off for Si, Ge and their compounds, and 44 (54%) too low for metals' oxides. It orders only 24 of 35 clear pairs of films rightly, and wrongly makes nitride faster than silica in dilute HF, and Ge slower than Si in H₂O₂.", "A metal starts with at most four neighbours here, fewer than it has in many solids, and so may react far more easily than its film. Its levels include its uptake of water, which is taken to be fast, so they aren't like for like with a nonmetal's. It can take up only the case's own few waters, which it shares with any second metal, so it may still have too few.", "The etchant's parts start together, and the cost of bringing them together from a dilute bath is left out."], "members": [{"member": "InCl₂(H₂O)–NH₂", "ωB97M-V": -18.9, "PBE0-D3(BJ)": -5.5, "r²SCAN-D4": -12.0, "LC-ωPBE-D3(BJ)": -7.9, "ωB97M-V in C-PCM": -34.1}, {"member": "InCl₂(H₂O)–PH₂", "ωB97M-V": 33.0, "PBE0-D3(BJ)": 23.2, "r²SCAN-D4": 23.1, "LC-ωPBE-D3(BJ)": 25.7, "ωB97M-V in C-PCM": 24.3}, {"member": "InCl₂(H₂O)–AsH₂", "ωB97M-V": 36.5, "PBE0-D3(BJ)": 25.5, "r²SCAN-D4": 31.1, "LC-ωPBE-D3(BJ)": 27.7, "ωB97M-V in C-PCM": 44.7}, {"member": "InCl₂(H₂O)–SbH₂", "ωB97M-V": 68.7, "PBE0-D3(BJ)": 60.8, "r²SCAN-D4": 66.9, "LC-ωPBE-D3(BJ)": 49.5, "ωB97M-V in C-PCM": 82.9}], "agreement": {"margin": 4.0, "all methods": {"on_each_member's_sign": {"agree": 4, "disagree": 0}, "on_each_pair's_order": {"agree": 5, "disagree": 0, "too_close_to_tell": 1}}, "PBE0-D3(BJ) against ωB97M-V": {"on_each_member's_sign": {"agree": 4, "disagree": 0}, "on_each_pair's_order": {"agree": 5, "disagree": 0, "too_close_to_tell": 1}, "mean_difference": -3.83, "mean_absolute_difference_as_percent_of_the_mean_size": 26.8, "mean_absolute_difference_in_changes_between_members_as_percent_of_their_mean_size": 28.2}, "r²SCAN-D4 against ωB97M-V": {"on_each_member's_sign": {"agree": 4, "disagree": 0}, "on_each_pair's_order": {"agree": 5, "disagree": 0, "too_close_to_tell": 1}, "mean_difference": -2.55, "mean_absolute_difference_as_percent_of_the_mean_size": 15.3, "mean_absolute_difference_in_changes_between_members_as_percent_of_their_mean_size": 20.3}, "LC-ωPBE-D3(BJ) against ωB97M-V": {"on_each_member's_sign": {"agree": 4, "disagree": 0}, "on_each_pair's_order": {"agree": 5, "disagree": 0, "too_close_to_tell": 1}, "mean_difference": -6.08, "mean_absolute_difference_as_percent_of_the_mean_size": 29.5, "mean_absolute_difference_in_changes_between_members_as_percent_of_their_mean_size": 34.6}, "ωB97M-V in C-PCM against ωB97M-V": {"on_each_member's_sign": {"agree": 4, "disagree": 0}, "on_each_pair's_order": {"agree": 5, "disagree": 0, "too_close_to_tell": 1}, "mean_difference": -0.375, "mean_absolute_difference_as_percent_of_the_mean_size": 29.5, "mean_absolute_difference_in_changes_between_members_as_percent_of_their_mean_size": 39.5}}}, {"quantity": "the free energy of the whole reaction with the neutral reagent, between separate molecules with no explicit water at 25 °C, in kJ/mol", "methods_and_checks": ["Each cluster is a free molecule, whose name gives the bond that breaks after a dash, or as atoms 1 and 2 of its SMILES, and one step's rate isn't a film's etch rate. The functionals' values are def2-TZVPD single points by PySCF 2.15.1, in SMD water unless another continuum is named, on B3LYP-D4's structures, which a learned potential proposed, and with B3LYP-D4's vibrations. Any CCSD(T) is Psi4 1.11's DLPNO, with MP2's correction to the basis limit and ωB97M-V's solvation. The separate reactants are the cluster alone, and the etchant with its waters, each at 1 mol/L but for water, which is pure.", "Against eight measured equilibria, ωB97M-V's net reactions are 28 kJ/mol (109%) too favourable for the four in which HF replaces a borate's OH, and 6 (47%) off on average for the rest."], "members": [{"member": "InCl₂(H₂O)–NH₂", "note": "The form of [NH2][In](<-[OH2])([Cl])[Cl] that is used has NH₃(In) and OH(In) in place of the named form's NH₂(In) and OH₂(In), since none was found that is clearly lower by ωB97M-V.", "ωB97M-V": -38.1, "PBE0-D3(BJ)": -38.2, "r²SCAN-D4": -36.3, "LC-ωPBE-D3(BJ)": -31.1, "CCSD(T)": -37.6, "ωB97M-V in C-PCM": -32.3}, {"member": "InCl₂(H₂O)–PH₂", "ωB97M-V": -50.0, "PBE0-D3(BJ)": -42.5, "r²SCAN-D4": -47.2, "LC-ωPBE-D3(BJ)": -51.2, "CCSD(T)": -51.1, "ωB97M-V in C-PCM": -46.0}, {"member": "InCl₂(H₂O)–AsH₂", "ωB97M-V": -31.0, "PBE0-D3(BJ)": -23.3, "r²SCAN-D4": -28.7, "LC-ωPBE-D3(BJ)": -35.2, "CCSD(T)": -31.8, "ωB97M-V in C-PCM": -29.4}, {"member": "InCl₂(H₂O)–SbH₂", "ωB97M-V": -15.7, "PBE0-D3(BJ)": -6.0, "r²SCAN-D4": -12.3, "LC-ωPBE-D3(BJ)": -20.3, "CCSD(T)": -16.0, "ωB97M-V in C-PCM": -14.1}], "agreement": {"margin": 4.0, "all methods": {"on_each_member's_sign": {"agree": 4, "disagree": 0}, "on_each_pair's_order": {"agree": 5, "disagree": 1}}, "PBE0-D3(BJ) against ωB97M-V": {"on_each_member's_sign": {"agree": 4, "disagree": 0}, "on_each_pair's_order": {"agree": 6, "disagree": 0}, "mean_difference": 6.2, "mean_absolute_difference_as_percent_of_the_mean_size": 18.5, "mean_absolute_difference_in_changes_between_members_as_percent_of_their_mean_size": 26.9}, "r²SCAN-D4 against ωB97M-V": {"on_each_member's_sign": {"agree": 4, "disagree": 0}, "on_each_pair's_order": {"agree": 6, "disagree": 0}, "mean_difference": 2.58, "mean_absolute_difference_as_percent_of_the_mean_size": 7.6, "mean_absolute_difference_in_changes_between_members_as_percent_of_their_mean_size": 4.8}, "LC-ωPBE-D3(BJ) against ωB97M-V": {"on_each_member's_sign": {"agree": 4, "disagree": 0}, "on_each_pair's_order": {"agree": 5, "disagree": 1}, "mean_difference": -0.75, "mean_absolute_difference_as_percent_of_the_mean_size": 12.6, "mean_absolute_difference_in_changes_between_members_as_percent_of_their_mean_size": 34.4}, "CCSD(T) against ωB97M-V": {"on_each_member's_sign": {"agree": 4, "disagree": 0}, "on_each_pair's_order": {"agree": 6, "disagree": 0}, "mean_difference": -0.425, "mean_absolute_difference_as_percent_of_the_mean_size": 2.0, "mean_absolute_difference_in_changes_between_members_as_percent_of_their_mean_size": 4.8}, "ωB97M-V in C-PCM against ωB97M-V": {"on_each_member's_sign": {"agree": 4, "disagree": 0}, "on_each_pair's_order": {"agree": 5, "disagree": 0, "too_close_to_tell": 1}, "mean_difference": 3.25, "mean_absolute_difference_as_percent_of_the_mean_size": 9.6, "mean_absolute_difference_in_changes_between_members_as_percent_of_their_mean_size": 13.6}}}]}